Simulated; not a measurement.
{"formula": "La2EuS4", "space_group": "I-42d", "property": "electric field gradients and quadrupole couplings", "method": {"name": "r²SCAN", "program": "dft", "known_error": "In our tests on 74 crystals, none a known magnet or with a U, 83 quadrupole couplings lay typically 10% from the measured ones, but small ones can be far off, and in four salts with nearly degenerate d orbitals Fe's Mössbauer splittings were mostly 1.6 to 3 times too large."}, "notes": ["The gradients are for atoms at rest. Vzz is the tensor's principal value of largest size. A coupling is the size of eQVzz/h, for the isotope's tabulated quadrupole moment Q (Stone, IAEA, INDC(NDS)-0833, 2021).", "Spin–orbit coupling is left out, which can move the gradients at and beside Eu. In our tests it moved some heavy elements' by next to nothing, and Bi's in Bi₂Se₃ by over half.", "We haven't compared a gradient at Eu with measurement, so the known error doesn't cover it.", "The gradients are those of the magnetic state, whose order, uneven filling of the orbitals or slight distortion can give a site a gradient or an asymmetry that the structure's symmetry forbids. Where it makes a site's atoms differ, the largest is given. An NQR line leaves out the hyperfine field of that order, which would split it.", "The remaining notes are on the crystal's structure and ground state.", "r²SCAN can make the volume of a compound of divalent Eu 5% too small.", "r²SCAN puts europium's filled 4f states too high, so the real gap may be much wider than r²SCAN's.", "r²SCAN can choose the wrong magnetic order, or give one to a crystal that really has none."], "caution": "Some of these results are doubtful; see the notes after them.", "structure": {"cell": {"a": 8.772, "c": 8.726}, "sites": [["La", "8d", 0.3705, 0.25, 0.125], ["Eu", "4a", 0, 0, 0], ["S", "16e", 0.0737, 0.1763, 0.304]], "relaxed_in": "r²SCAN", "starting_structure": "a calculated one from the Alexandria database"}, "values": {"sites": {"La": {"Vzz_1e21_V_per_m2": 6.92, "asymmetry": 0.36, "Vzz_axis": "at right angles to c", "isotope": "139La", "quadrupole_coupling_size_MHz": 34.5, "highest_NQR_line_MHz": 7.29}, "Eu": {"Vzz_1e21_V_per_m2": 6.48, "asymmetry": 0.0, "isotope": "151Eu", "quadrupole_coupling_size_MHz": 142, "highest_NQR_line_MHz": 42.5}, "S": {"Vzz_1e21_V_per_m2": -1.32, "asymmetry": 0.94, "isotope": "33S", "quadrupole_coupling_size_MHz": 2.22, "highest_NQR_line_MHz": 1.26}}}, "ground_state": {"method": "r²SCAN", "program": "dft", "energy_above_hull_meV_per_atom": 0, "magnetic_order": "ferromagnetic", "kind_of_order_is_decided_in_this_method": false}, "notes_on_the_results": {"notes": ["Where the asymmetry is near 1, Vzz's sign and axis say little.", "The remaining notes are on the crystal's structure and ground state.", "Learned potentials relaxed some other structures of this formula and put them higher, and DFT didn't calculate them, so one may still be lower.", "The magnetic order is undecided, since the lowest states are too close to rank with confidence.", "The gap depends on the order: in r²SCAN and on the same k-points, another state, with opposed spins and no net moment, has a gap that is 0.10 eV wider."]}, "run_times": {"this_property": ["r²SCAN single point with electric field gradients (14 atoms, 6×6×6 k-mesh, spin-polarised): 21 s on 16 vCPUs (AMD EPYC)."]}}